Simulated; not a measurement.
{"formula": "Bi2O3", "space_group": "P2_1/c", "property": "point defect", "of": {"defect": "La on Bi's site", "site": ["Bi", "4e", 0.4588, 0.5418, 0.723]}, "method": {"name": "r²SCAN supercell at one k-point, searched from several starting structures in PBEsol, corrected for its size, and set against HSE06's band edges", "program": "VASP 6.6.1, with our DFT code for the band edges and the permittivity, and pydefect 0.10.1 for the correction", "known_error": "This sort of defect wasn't checked systematically, but donors' levels deeper than 0.1 eV were 0.4 eV from measured ones on average, and anion vacancies' 0.6 eV; formation energies were 0.5 eV off for Schottky and Frenkel pairs, nearly all in halides, and a like calculation of neutral oxygen vacancies was 0.8 eV off."}, "notes": ["The band edges are HSE06's, by our DFT code, 3.4 eV apart. Aligned by the mean electrostatic potential, HSE06's valence-band top lies 0.45 eV below r²SCAN's, and its conduction-band bottom 0.18 eV above r²SCAN's, whose gap is 2.74 eV with the supercell's settings. These values leave out spin–orbit coupling, which narrows the ground state's gap by 0.28 eV. Unless it is said below, a deep level stays put while those edges move, so its depth changes by that edge's shift.", "Where La has a partly filled d or f shell, its levels are less sure, since r²SCAN misplaces such a shell.", "An electron that might trap itself beside it wasn't sought. This La has no valence electron left to give once the defect's charge is 0, so at +2 the further holes are on the host's atoms, some of which may have formed a new bond. Only the nearest neighbours are listed, so longer bonds may be left out.", "The remaining notes are on the crystal's structure and ground state.", "With spin–orbit coupling a gap in r²SCAN is usually too narrow, so it needn't be nearer the real one than the gap without."], "caution": "Some of these results are doubtful; see the notes after them.", "values": {"stable_charges": null, "transition_levels": null, "formation_energy_with_fermi_level_at_valence_band_top_eV": null, "formation_energy_with_fermi_level_in_mid_gap_eV": null}, "structure": {"cell": {"a": 5.869, "b": 8.224, "c": 7.514, "beta": 112.92}, "sites": [["Bi", "4e", 0.0239, 0.1822, 0.3624], ["Bi", "4e", 0.4588, 0.5418, 0.723], ["O", "4e", 0.2321, 0.5287, 0.991], ["O", "4e", 0.265, 0.5478, 0.373], ["O", "4e", 0.2771, 0.1964, 0.2086]], "relaxed_in": "r²SCAN", "starting_structure": "a measured one from the Crystallography Open Database"}, "ground_state": {"method": "r²SCAN", "program": "our DFT code", "energy_above_hull_meV_per_atom": 0, "magnetic_order": "none"}, "notes_on_the_results": {"notes": ["Charges from +2 to −2 were calculated, in a supercell of 60 atoms whose images lie 10.1 Å apart. There, at one mean-value k-point, away from Γ, VASP relaxed 17 defect structures with PBEsol, and then, with r²SCAN, the best at each charge that the defect held. A relaxation stops, often at its first step in the second functional, once it is predicted to gain under 4 meV more in the first or 8 meV in the second, and that gain is counted. One that runs out of steps may have up to 50 meV left. The size correction (after Kumagai and Oba) uses a static permittivity of 22 to 42 by axis. Of two sites it is on the one that is lowest at a charge of 0, by 0.05 eV in PBEsol. Its other charges were started only there, and on another site its levels may differ.", "The defect's levels aren't settled, since at a charge of −2 the whole cell rearranged. Started from the same rearrangement, the perfect supercell gains nothing that matters in PBEsol, so the rearrangement is the defect's own, and reaches too far for this cell.", "The study goes on without counting those runs of the defect, so none of the numbers below is settled. That leaves no calculated state at a charge of −2, though one there may be stable. It may lie far lower, so any formation energy below may be far too high, and any charge beyond those that were calculated is a guess. As the Fermi level rises through the gap, the defect's charge goes from +2 to 0. (+2/0) isn't settled: at a charge of +1, its electron might trap itself in so polar a crystal, and no distortion that would trap it was calculated. Whatever that state's energy, the charges +2 and 0 cross 0.48 eV above the valence-band top and 2.89 eV below the conduction-band bottom. The charge of 0 may not be stable at all, since the state at a charge of +1 may lie lower.", "At a charge of 0, it has 6 O at 2.35 to 2.60 Å, where Bi had 5 O at 2.15 to 2.59 Å. At a charge of +2, it has 6 O at 2.36 to 2.63 Å, where Bi had 6 O at 2.15 to 2.81 Å.", "Formation energy, not settled: 0.71 eV with the Fermi level in mid-gap (−0.25 eV at the valence-band top and 0.71 eV at the conduction-band bottom), under the conditions of growth that favour the defect most, with chemical potentials, counted from the elements at 0 K, of −6.45 eV for La and 0.00 eV for Bi, in equilibrium with solid La₃Bi₅O₁₂ (structure by analogy). Where the energy is below zero, the defect would form until it had moved the Fermi level.", "These further numbers aren't settled. A state at a charge of +1 isn't counted, since a carrier might trap itself more deeply. A state at a charge of −2 isn't counted, since the whole cell rearranged. If they are counted, then by r²SCAN's own states, at +2, +1, 0, −1 and −2, the metastable (+2/+1) lies 0.60 eV above the valence-band top, and (0/−2) lies 0.32 eV below the conduction-band bottom. At a charge of +1 the search for a trapped hole found one that is bound by 0.33 eV, but only 23% of it lies on its leading atom. The distortion that traps the hole costs 0.71 eV, so that its light would peak at 2.33 eV.", "The remaining notes are on the crystal's structure and ground state.", "Without spin–orbit coupling, a wide gap in r²SCAN of an oxide of Bi is typically within about 10% of the measured edge of absorption."]}, "run_times": {"this_property": ["Our DFT code, r²SCAN single point (20 atoms, 36 k-points): 8 s on 4 vCPUs (Intel Xeon).", "Our DFT code, HSE06 single point with band energies (20 atoms, 36 k-points, bands at 4 k-points): 87 s on 16 vCPUs (AMD EPYC).", "Our DFT code, r²SCAN single point with band energies (20 atoms, 60 k-points, bands at 4 k-points): 14 s on 4 vCPUs (Intel Xeon).", "Our DFT code, r²SCAN DFPT Γ-point phonons, permittivity and Born charges with their ground state (20 atoms, 48 k-points, 48-point k-mesh for the density and further k-points of its own for the field's response): 55 s on 16 vCPUs (AMD EPYC).", "pydefect, finite-size charge corrections, 25 runs: 2 to 5 s each on 4 vCPUs, summing to 73 s.", "Its runs, timed or not, include those on the perfect crystal, and any on an element, but not those behind its hull of competing phases."]}}